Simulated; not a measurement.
{"formula": "Ag2(O2)F3", "space_group": "P-1", "property": "phonon spectrum", "method": {"name": "harmonic phonons by finite displacements in r²SCAN", "program": "Our DFT code for the forces and phonopy 4.13 for the interpolation, with our own scripts for the force constants and sums", "known_error": "In our tests of r²SCAN, 11 of 136 crystals with a measured structure had an imaginary mode, and in 7 crystals whose lowest mode was at 20i to 73i cm⁻¹, VASP's lay within 9 cm⁻¹ of it."}, "notes": ["The force constants are from frozen waves at 8 distinct wavevectors, on a superlattice that is at least 7 Å across.", "The electrons are smeared by 0.15 eV, which weakens any anomaly that comes from the Fermi surface.", "The zone's boundary is listed only where a wave doubles the cell.", "The k-points can move a metal's low modes far: in our tests a denser mesh raised one by half in one metal, and made a large imaginary one real in another.", "The spectrum is that of this magnetic state, and weak moments that the real metal lacks could hide an instability.", "The dispersion's lines are in the reciprocal axes of the conventional cell, and run from Γ up to the wave that doubles the primitive cell. A point with * is interpolated, which is least sure for the lowest branches, and can make a real mode imaginary. On a superlattice under 10 Å across, a low mode with * can be off by half or more, as one was in our test of HfVGe.", "A negative frequency is an imaginary one.", "Wavevectors q are in the reciprocal axes of the conventional cell.", "The remaining notes are on the crystal's structure and ground state.", "r²SCAN can give a metal moments that are too large, or that the real one lacks, and can choose the wrong order."], "caution": "Some of these results are doubtful; see the notes after them.", "values": {"has_imaginary_modes": true, "most_imaginary_frequency_cm-1": -103, "most_imaginary_at": "Γ", "highest_frequency_cm-1": 1436, "optical_frequencies_at_gamma_cm-1": [-103, 61, 91, 102, 117, 119, 150, 151, 179, 193, 212, 239, 242, 253, 329, 363, 428, 1436], "frequencies_at_zone_boundary_cm-1": {"q = (1/2, 1/2, 1/2)": [-99, 40, 58, 60, 71, 96, 99, 113, 119, 160, 167, 169, 192, 214, 236, 247, 253, 335, 357, 433, 1422], "q = (1/2, 0, 1/2)": [-19, 38, 50, 81, 87, 110, 111, 136, 138, 151, 158, 189, 200, 211, 229, 265, 281, 323, 355, 432, 1421], "q = (0, 1/2, 1/2)": [-10, 44, 57, 62, 94, 104, 107, 119, 139, 146, 174, 194, 198, 203, 218, 270, 280, 318, 363, 432, 1435], "q = (0, 1/2, 0)": [27, 31, 43, 47, 86, 98, 100, 113, 122, 152, 165, 166, 202, 218, 227, 268, 295, 311, 362, 431, 1436], "q = (0, 0, 1/2)": [33, 36, 63, 64, 84, 95, 95, 104, 132, 151, 153, 179, 187, 214, 229, 247, 286, 323, 363, 431, 1436], "q = (1/2, 1/2, 0)": [37, 57, 63, 73, 79, 101, 115, 119, 129, 169, 180, 182, 204, 216, 218, 254, 264, 324, 360, 434, 1421], "q = (1/2, 0, 0)": [48, 61, 72, 89, 93, 100, 113, 140, 147, 150, 169, 179, 193, 211, 234, 260, 273, 332, 357, 434, 1421]}, "dispersion_cm-1": {"(ζ, 0, 0)": {"ζ = 0": [-103, 0, 0, 0, 61, 91, 102, 117, 119, 150, 151, 179, 193, 212, 239, 242, 253, 329, 363, 428, 1436], "ζ = 1/8*": [-81, 20, 22, 39, 69, 92, 103, 112, 128, 144, 151, 184, 199, 211, 235, 243, 261, 321, 362, 431, 1433], "ζ = 1/4*": [-11, 41, 49, 70, 85, 101, 103, 111, 134, 146, 151, 185, 206, 209, 233, 249, 278, 309, 360, 436, 1428], "ζ = 3/8*": [41, 57, 68, 83, 94, 101, 112, 128, 139, 150, 165, 177, 200, 211, 234, 257, 279, 319, 358, 436, 1423], "ζ = 1/2": [48, 61, 72, 89, 93, 100, 113, 140, 147, 150, 169, 179, 193, 211, 234, 260, 273, 332, 357, 434, 1421]}, "(0, ζ, 0)": {"ζ = 0": [-103, 0, 0, 0, 61, 91, 102, 117, 119, 150, 151, 179, 193, 212, 239, 242, 253, 329, 363, 428, 1436], "ζ = 1/8*": [-87, 5, 10, 29, 59, 92, 101, 117, 121, 144, 154, 180, 196, 213, 232, 251, 254, 329, 363, 428, 1436], "ζ = 1/4*": [-47, 18, 20, 53, 61, 95, 98, 113, 125, 142, 155, 177, 200, 216, 228, 257, 265, 327, 362, 429, 1436], "ζ = 3/8*": [17, 29, 33, 51, 82, 97, 98, 110, 125, 149, 158, 173, 202, 218, 227, 265, 281, 320, 362, 430, 1436], "ζ = 1/2": [27, 31, 43, 47, 86, 98, 100, 113, 122, 152, 165, 166, 202, 218, 227, 268, 295, 311, 362, 431, 1436]}, "(0, 0, ζ)": {"ζ = 0": [-103, 0, 0, 0, 61, 91, 102, 117, 119, 150, 151, 179, 193, 212, 239, 242, 253, 329, 363, 428, 1436], "ζ = 1/8*": [-89, 12, 14, 24, 61, 92, 102, 108, 129, 147, 152, 178, 198, 212, 224, 247, 262, 328, 363, 428, 1436], "ζ = 1/4*": [-42, 24, 27, 46, 62, 93, 97, 107, 136, 146, 151, 176, 205, 206, 218, 252, 273, 326, 363, 429, 1436], "ζ = 3/8*": [31, 33, 54, 63, 72, 92, 96, 106, 134, 150, 152, 178, 192, 212, 224, 251, 282, 324, 363, 430, 1435], "ζ = 1/2": [33, 36, 63, 64, 84, 95, 95, 104, 132, 151, 153, 179, 187, 214, 229, 247, 286, 323, 363, 431, 1436]}}, "density_of_states": {"bin_width_cm-1": 100, "percent_of_modes": [27, 32, 21, 9, 5, 0, 0, 0, 0, 0, 0, 0, 0, 0, 5], "percent_imaginary": 1.5}, "mean_frequency_cm-1": null, "zero_point_energy_meV_per_atom": null, "vibrational_entropy_J_per_K_mol_atoms": null, "isochoric_heat_capacity_J_per_K_mol_atoms": null}, "structure": {"cell": {"a": 3.689, "b": 5.72, "c": 4.777, "alpha": 76.64, "beta": 83.76, "gamma": 84.52}, "sites": [["Ag", "2i", 0.331, 0.2935, 0.8474], ["O", "2i", 0.4013, 0.9382, 0.4577], ["F", "1a", 0, 0, 0], ["F", "2i", 0.2387, 0.4649, 0.2423]], "relaxed_in": "r²SCAN", "starting_structure": "a calculated one from the Alexandria database"}, "ground_state": {"method": "r²SCAN", "program": "our DFT code", "energy_above_hull_meV_per_atom": 77, "magnetic_order": "antiferromagnetic", "kind_of_order_is_decided_in_this_method": false}, "notes_on_the_results": {"notes": ["The imaginary modes weren't calculated again with more k-points, although too few can make one where the bands are steep.", "There are imaginary modes at 4 of the 8 wavevectors that were calculated. The lowest calculated mode is 103i cm⁻¹ at Γ. It has 79% of its kinetic energy on F, 11% on Ag and 11% on O. F moves furthest. So in r²SCAN the crystal would distort at 0 K, but that functional can invent such a mode in a magnetic metal. In our test it gave a stable ferromagnet (hcp Co) a mode of about 250i cm⁻¹ in two codes, where PBEsol has a real one at 266 cm⁻¹.", "The sums over the modes don't count as values, since they need every mode to be real. With every imaginary mode, which is 1.5% of all, taken as a real one of the same size, the sums over the zone give a mean frequency of 235 cm⁻¹, a zero-point energy of 43.7 meV per atom, and at 298 K an entropy of 34.3 and a heat capacity of 22.1 J/(K·mol of atoms). The lowest gap in the spectrum runs from 335 to 355 cm⁻¹.", "It's calculated as a metal, without LO–TO splitting, so if the real crystal has a gap, the top of each band of modes may be too low.", "The forces are those of its calculated antiferromagnetic order at 0 K.", "The remaining notes are on the crystal's structure and ground state.", "The magnetic order is undecided, since the lowest states are too close to rank with confidence.", "The crystal's O₂ or O₃ groups have unpaired electrons, which r²SCAN spreads into a band. The superoxides of K, Rb and Cs are really insulators (Kováčik et al., 2012, arXiv:1206.1423), and this crystal may well be one too."]}, "run_times": {"this_property": ["Our DFT code, r²SCAN single point, 109 runs (spin-polarised): from 35 s (14 atoms, 560 k-points) to 4.3 min (28 atoms, 280 k-points) on 16 vCPUs, summing to 3.3 h.", "phonopy, phonon spectrum and thermal properties from given force constants (7 atoms): 1 s on 4 vCPUs (AMD EPYC).", "phonopy, phonon density of states from given force constants (7 atoms): 1 s on 4 vCPUs (AMD EPYC).", "phonopy, phonon dispersion from given force constants (7 atoms): 1 s on 4 vCPUs (AMD EPYC).", "Together these used 52 vCPU-hours."]}}